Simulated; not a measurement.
{"formula": "Ti5TaOs4", "space_group": "P4/mmm", "property": "relaxed structure and formation energy", "method": {"name": "r²SCAN", "program": "dft", "known_error": "On alloys and other crystals with few anions or none in our tests, it missed measured formation enthalpies by 0.05 eV per atom and volumes by 1.5% on average. Its competing phases and elements may have used any of our builds. Put on one zero, their energies agreed within 0.13 meV per atom in nine of ten, but about one magnetic run in fifty ended in another state."}, "notes": ["A learned potential took the relaxation's first steps, and DFT finished it. No distortion of lower symmetry was looked for, except any that an order of spins or orbitals brings, so the crystal may be unstable against one.", "The values with spin–orbit coupling rest on a further run, with no atom moved. All the others leave it out.", "The hull is built from a list of measured and predicted phases of these elements, in the same method. Most of those were relaxed by a learned potential and then loosely by DFT, which in a few left the potential's cell as it was.", "In our tests the cohesive energies of 22 transition metals missed by 0.4 eV per atom on average, and a compound carries its elements' errors in proportion.", "The states at the Fermi level are averaged over about 0.1 eV.", "A label such as Ti1 counts that element's sites, in the structure's order.", "The formation energy is relative to ω-Ti (lower in r²SCAN than its usual form), bcc Ta and hcp Os.", "Our list of phases has no other structure of this formula, so none was compared."], "values": {"formation_energy_eV_per_atom": -0.64, "energy_above_hull_meV_per_atom": 16, "cohesive_energy_eV_per_atom": 7.03, "band_gap_eV": 0.0, "states_at_fermi_level_per_eV_per_atom": 0.45, "unenhanced_sommerfeld_coefficient_mJ_per_K2_per_mol_of_atoms": 1.05, "density_g_per_cm3": 12.94, "volume_Å3_per_atom": 15.15, "magnetic_order": "none", "formation_energy_with_spin_orbit_eV_per_atom": -0.635, "band_gap_with_spin_orbit_eV": 0.0, "states_at_fermi_level_with_spin_orbit_per_eV_per_atom": 0.41, "dimensions_of_bonding": 3, "is_polar": false, "nearest_neighbours_Å": {"Ti–Os": 2.65, "Ti–Ta": 2.85}, "neighbours": {"Ti1": "8 Os at 2.67 Å and 6 Ti at 3.08 Å", "Ti2": "8 Os at 2.67 Å and 6 Ti (1 at 3.06 and 5 at 3.08 Å)", "Ti3": "4 Os at 2.65 Å, 4 Ta at 2.85 Å and 5 Ti (1 at 3.06 and 4 at 3.08 Å)", "Ta": "8 Ti at 2.85 Å, 4 Ta at 3.08 Å and 2 Os at 3.35 Å", "Os1": "8 Ti at 2.67 Å and 6 Os (5 at 3.08 and 1 at 3.09 Å)", "Os2": "8 Ti (4 at 2.65 and 4 at 2.67 Å), 5 Os (4 at 3.08 and 1 at 3.09 Å) and 1 Ta at 3.35 Å"}, "lowest_mixture_of_other_formulas": [{"formula": "TiOs", "space_group": "Pm-3m", "share_of_atoms": 0.667, "formation_energy_eV_per_atom": -0.806, "structure_is_from": "the Materials Project"}, {"formula": "Ti5Os2", "space_group": "R-3m", "share_of_atoms": 0.233, "formation_energy_eV_per_atom": -0.506, "structure_is_by_analogy": true}, {"formula": "Ta", "space_group": "P-42_1m", "share_of_atoms": 0.1, "formation_energy_eV_per_atom": -0.01, "lies_below_the_elements_reference": true, "structure_is_from": "the Materials Project"}], "energy_above_that_mixture_meV_per_atom": 16}, "structure": {"cell": {"a": 3.081, "c": 15.963}, "sites": [["Ti", "1a", 0, 0, 0], ["Ti", "2g", 0, 0, 0.1931], ["Ti", "2g", 0, 0, 0.385], ["Ta", "1d", 0.5, 0.5, 0.5], ["Os", "2h", 0.5, 0.5, 0.0966], ["Os", "2h", 0.5, 0.5, 0.2902]], "relaxed_in": "r²SCAN", "before_relaxation": {"source": "a calculated one from the Alexandria database", "space_group": "P4/mmm", "cell": {"a": 3.092, "c": 16.001}, "sites": [["Ti", "1a", 0, 0, 0], ["Ti", "2g", 0, 0, 0.1937], ["Ti", "2g", 0, 0, 0.3863], ["Ta", "1d", 0.5, 0.5, 0.5], ["Os", "2h", 0.5, 0.5, 0.0968], ["Os", "2h", 0.5, 0.5, 0.2908]]}}, "notes_on_the_results": {"notes": ["The relaxed crystal is itself among the listed phases, one from Alexandria.", "No lower state came from starting with parallel or opposed spins."]}, "run_times": {"relaxation_and_ground_state": ["The learned potential PET-MAD, first guess at the structure, which DFT may not use (10 atoms): 15 s on 4 vCPUs (AMD EPYC).", "r²SCAN single point, 11 runs: from 9 s (10 atoms, 576 k-points) to 58 s (20 atoms, 128 k-points, spin-polarised, light settings) on 4 vCPUs, summing to 5.4 min.", "r²SCAN relaxation (10 atoms, 288 k-points, 5 steps): 13 s on 4 vCPUs (Intel Xeon 6975P-C).", "r²SCAN single point with band energies (10 atoms, 324 k-points, bands at 162 k-points): 20 s on 4 vCPUs (Intel Xeon 6975P-C).", "r²SCAN single point with density of states (10 atoms, 162 k-points, 1,296-point k-mesh for the density of states): 26 s on 4 vCPUs (AMD EPYC).", "r²SCAN+SOC single point with density of states (10 atoms, 162 k-points, 1,296-point k-mesh for the density of states): 60 s on 16 vCPUs (AMD EPYC).", "Together these used 43 vCPU-minutes."]}}